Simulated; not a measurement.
{"formula": "NdPaN2Se", "space_group": "I4mm", "property": "relaxed structure and formation energy", "method": {"name": "r²SCAN", "program": "Our DFT code, and our DFT code for spin–orbit coupling", "known_error": "On compounds of Pa to Cm in our tests, with or without rVV10, it missed over 50 measured formation enthalpies by 0.07 to 0.08 eV per atom and 147 volumes by 2.2% on average. Its competing phases and elements may have used any of our builds. Put on one zero, their energies agreed within 0.13 meV per atom in nine of ten, but about one magnetic run in fifty ended in another state."}, "notes": ["A learned potential took the relaxation's first steps, and DFT finished it. No distortion of lower symmetry was looked for, except any that an order of spins or orbitals brings, so the crystal may be unstable against one.", "The values with spin–orbit coupling rest on a further run, with no atom moved. All the others leave it out. With Pa to Cm we haven't tested the coupling's effect on the formation energy against measurement, and it can differ much between functionals and between programs.", "The hull is built from a list of measured and predicted phases of these elements, in the same method. Most of those were relaxed by a learned potential and then loosely by DFT, which in a few left the potential's cell as it was.", "Few compounds of Pa have been made, so a missing competing phase is likelier than usual.", "Nd is calculated as trivalent, with its 4f electrons held in the core, so their moment and levels are left out. Its PAW file is pslibrary's, regenerated with an added f projector that was set by agreement with VASP.", "Protactinium has no stable isotope, so this crystal is radioactive.", "The gap in r²SCAN is typically 20 to 30% too narrow, by our tests."], "values": {"formation_energy_eV_per_atom": -1.997, "energy_above_hull_meV_per_atom": 45, "band_gap_eV": 1.73, "gap_is_direct": false, "least_direct_gap_eV": 1.91, "density_g_per_cm3": 8.34, "volume_Å3_per_atom": 19.21, "magnetic_order_without_4f_moments": "none", "formation_energy_with_spin_orbit_eV_per_atom": -2.01, "band_gap_with_spin_orbit_eV": 1.65, "least_direct_gap_with_spin_orbit_eV": 1.68, "dimensions_of_bonding": 3, "is_polar": true, "nearest_neighbours_Å": {"Pa–N": 2.18, "Nd–N": 2.39, "Nd–Se": 3.37}, "neighbours": {"Nd": "4 N at 2.39 Å and 4 Se at 3.37 Å [NdN₄Se₄ square antiprism]", "Pa": "4 N at 2.18 Å and 4 Se at 3.43 Å", "N": "2 Pa at 2.18 Å and 2 Nd at 2.39 Å", "Se": "4 Nd at 3.37 Å and 4 Pa at 3.43 Å"}, "shortest_distances_of_other_pairs_Å": {"Nd–Pa": 3.61, "Nd–Nd": 3.93, "Pa–Pa": 3.93}, "lowest_mixture_of_other_formulas": [{"formula": "Nd3NSe3", "space_group": "Pnma", "share_of_atoms": 0.467, "formation_energy_eV_per_atom": -2.091, "structure_is_from": "the Materials Project"}, {"formula": "Pa7N12", "space_group": "R-3", "share_of_atoms": 0.372, "formation_energy_eV_per_atom": -1.9, "structure_is_by_analogy": true}, {"formula": "Pa16N25", "space_group": "R3", "share_of_atoms": 0.161, "formation_energy_eV_per_atom": -1.964, "structure_is_by_analogy": true}], "energy_above_that_mixture_meV_per_atom": 2}, "structure": {"cell": {"a": 3.932, "c": 12.424}, "sites": [["Nd", "2a", 0, 0, 0], ["Pa", "2a", 0, 0, 0.3147], ["N", "4b", 0, 0.5, 0.3905], ["Se", "2a", 0, 0, 0.6526]], "relaxed_in": "r²SCAN", "before_relaxation": {"source": "a calculated one from the Alexandria database", "space_group": "I4mm", "cell": {"a": 3.942, "c": 12.466}, "sites": [["Nd", "2a", 0, 0, 0], ["Pa", "2a", 0, 0, 0.3149], ["N", "4b", 0, 0.5, 0.3916], ["Se", "2a", 0, 0, 0.6552]]}}, "notes_on_the_results": {"notes": ["The earlier builds can't add it with PAW files that hold 4f electrons in the core. The two runs' gaps are 1.71 eV with the coupling and 1.79 eV without it, and the gap that is given adds that change to the ground state's own.", "Through its 4 N and 4 Se, Nd shares faces with 4 Nd and 1 Pa, edges with 8 Pa, and corners with 4 Nd and 4 Pa. Through its 4 N and 4 Se, Pa shares faces with 1 Nd and 4 Pa, edges with 8 Nd, and corners with 4 Nd and 4 Pa.", "The formation energy is relative to double hcp Nd, tetragonal Pa, N₂ molecules and trigonal Se.", "The crystal lies 45 meV per atom above another structure of this formula, one from our own calculations in space group P2/m. That structure has a formation energy of −2.042 eV per atom and 19.0 Å³ per atom, and is listed with 10 atoms in its primitive cell. On its own mesh of k-points, that structure's gap is 1.6 eV in r²SCAN.", "Formation energies here have false steps from one lanthanide to the next. The energy above the hull mostly cancels these steps. These calculations overstate the lanthanides' contraction. In our r²SCAN tests against measured cells, insulators' volumes were typically 2% too large with Pr or Nd and 1 to 2% too small with Dy to Tm, against 0.5% too large with Y, La or Lu.", "No moments survive from a start with parallel spins.", "The band gap is indirect, from the zone-boundary point k = (0.5, 0.5, 0.5) to Γ. The least direct gap lies at Γ. Here k is in the reciprocal axes of the conventional cell."]}, "run_times": {"relaxation_and_ground_state": ["The learned potential PET-OMat, first guess at the structure, which DFT may not use (5 atoms): 11 s on 4 vCPUs (AMD EPYC).", "Our DFT code, r²SCAN single point, 2 runs (5 atoms): 10 s (100 k-points, spin-polarised) and 24 s (400 k-points) on 4 vCPUs (Intel Xeon).", "Our DFT code, r²SCAN relaxation (5 atoms, 100 k-points, 6 steps): 10 s on 4 vCPUs (Intel Xeon).", "Our DFT code, r²SCAN single point with band energies, 2 runs (5 atoms, 100 k-points): 7 s (bands at 10 k-points) and 14 s (bands at 60 k-points) on 4 vCPUs (Intel Xeon).", "Our DFT code, r²SCAN single point with band energies (5 atoms, 75 k-points, bands at 7 k-points): 7 s on 4 vCPUs (Intel Xeon).", "Our DFT code, r²SCAN+SOC single point with band energies (5 atoms, 75 k-points, bands at 7 k-points, with a search for the band edges over many further k-points): 58 s on 4 vCPUs (Intel Xeon).", "Together these used 9.4 vCPU-minutes."]}}